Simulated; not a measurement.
{"formula": "Ba4PdZn3", "space_group": "Pmm2", "property": "electric field gradients and quadrupole couplings", "method": {"name": "r²SCAN", "program": "our DFT code", "known_error": "In our tests on 74 crystals, 83 quadrupole couplings of various elements lay typically 10% from the measured ones, and within 25% four times in five, though small ones can be far off."}, "notes": ["The gradients are for atoms at rest. Vzz is the tensor's principal value of largest size. A coupling is the size of eQVzz/h, for the isotope's tabulated quadrupole moment Q (Stone, IAEA, INDC(NDS)-0833, 2021). A site's number counts its element's sites in the structure's order.", "The gradient at Pd is what is left of large parts that cancel. In our repeats of gradients over 0.3 × 10²¹ V/m² that passed our other checks, our DFT code's and VASP's sizes differed by over a quarter at 3 of 36 sites of Pd and 12 of 55 of Pt."], "caution": "Some of these results are doubtful; see the notes after them.", "values": {"sites": {"Ba1": {"Vzz_1e21_V_per_m2": -3.34, "asymmetry": 0.4, "isotope": "137Ba", "quadrupole_coupling_size_MHz": 19.1, "highest_NQR_line_MHz": 9.78}, "Ba2": {"Vzz_1e21_V_per_m2": -4.29, "asymmetry": 0.81, "isotope": "137Ba", "quadrupole_coupling_size_MHz": 24.5, "highest_NQR_line_MHz": 13.5}, "Ba3": {"Vzz_1e21_V_per_m2": -4.18, "asymmetry": 0.61, "isotope": "137Ba", "quadrupole_coupling_size_MHz": 23.8, "highest_NQR_line_MHz": 12.6}, "Ba4": {"Vzz_1e21_V_per_m2": -4.94, "asymmetry": 0.52, "isotope": "137Ba", "quadrupole_coupling_size_MHz": 28.2, "highest_NQR_line_MHz": 14.7}, "Pd": {"Vzz_1e21_V_per_m2": -6.26, "asymmetry": 0.86, "isotope": "105Pd", "quadrupole_coupling_size_MHz": 99.8, "highest_NQR_line_MHz": 27.0}, "Zn1": {"Vzz_1e21_V_per_m2": -5.39, "asymmetry": 0.85, "Vzz_axis": "along a", "isotope": "67Zn", "quadrupole_coupling_size_MHz": 15.9, "highest_NQR_line_MHz": 4.31}, "Zn2": {"Vzz_1e21_V_per_m2": 4.83, "asymmetry": 0.99, "isotope": "67Zn", "quadrupole_coupling_size_MHz": 14.2, "highest_NQR_line_MHz": 3.77}, "Zn3": {"Vzz_1e21_V_per_m2": -5.16, "asymmetry": 0.9, "Vzz_axis": "along a", "isotope": "67Zn", "quadrupole_coupling_size_MHz": 15.2, "highest_NQR_line_MHz": 4.09}}}, "structure": {"cell": {"a": 4.73, "b": 4.766, "c": 12.274}, "sites": [["Ba", "1a", 0, 0, 0], ["Ba", "1b", 0, 0.5, 0.4799], ["Ba", "1c", 0.5, 0, 0.7081], ["Ba", "1d", 0.5, 0.5, 0.2087], ["Pd", "1a", 0, 0, 0.301], ["Zn", "1b", 0, 0.5, 0.8024], ["Zn", "1c", 0.5, 0, 0.3977], ["Zn", "1d", 0.5, 0.5, 0.9056]], "relaxed_in": "r²SCAN", "starting_structure": "a calculated one from the Alexandria database"}, "ground_state": {"method": "r²SCAN", "program": "our DFT code", "energy_above_hull_meV_per_atom": 33, "magnetic_order": "none"}, "notes_on_the_results": {"notes": ["At Ba1, Ba2, Ba3, Ba4 and Pd, a coarser mesh of k-points may change the gradient by up to a quarter, or by 0.04 × 10²¹ V/m² where it is small.", "Where the asymmetry is near 1, Vzz's sign and axis say little."]}, "run_times": {"this_property": ["Our DFT code, r²SCAN single point with electric field gradients, 2 runs (8 atoms): 30 s (704 k-points) and 42 s (1,430 k-points) on 16 vCPUs (AMD EPYC)."]}}